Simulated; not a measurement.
{"material": "amorphous Ge₂₈Te₃₇Se₃₅", "family": "selector and phase-change alloys", "design": {"base": "Se", "second": "Te", "second_percent": 37, "third": "Ge", "third_percent": 28, "fourth": null, "fourth_percent": 0}, "nominal_atomic_percent": {"Ge": 28.0, "Se": 35.0, "Te": 37.0}, "method": "One cell of this glass, which learned potentials quenched from the melt and DFT then relaxed. One cell's values scatter about the glass's. The melts were cooled under a load, which was chosen to bring six trial glasses near their measured densities. So fast a quench leaves more disorder than a real glass has, and the composition may really crystallise or unmix. The cells were relaxed in r²SCAN+rVV10 at one k-point, without spin, first by VASP and then more tightly by our DFT code, which moved this cell's atoms by up to 0.76 Å. The density, the neighbours, the spectrum and HSE06's levels are our DFT code's, of the cells as it left them. The moduli, the formation energy and any dielectric constant are VASP's, of the cells as VASP had left them. A cell counts as relaxed if no force is over 0.15 eV/Å. A learned potential proposes how the ions follow a strain or a field, and directions in which it slides are pinned. That can leave one cell's modulus a fifth too high. The moduli are Voigt's averages, an upper bound. Neighbours are counted within 0.4 Å of the sum of their covalent radii but not across four-membered rings, and their means are over the atoms. The mean bond length averages each kind of bond's median. The formation energy is from the elements' crystals and molecules, whose runs had their own cutoff and k-meshes, with no correction. The electrons' responses are plain r²SCAN's. The spectrum is our DFT code's, of independent electrons on a 2×2×2 mesh, with the empty bands raised by HSE06's shift. Tauc's line is fitted where α is 100,000 to 400,000 per cm. The index is at 1550 nm, from that spectrum alone. The index leaves out the defects' absorption, below the Tauc gap or under 0.25 eV in r²SCAN. From that cut up to the foot of the range of Tauc's fit, or to 0.2 eV above the cut if that is higher, ε₂ is capped by a curve of Tauc's form, (1 − cut/E)², which is scaled to meet the spectrum there, so that ε₂ falls to zero with no step. That shape is a choice. The cut, and the share of ε₂ that the cap keeps, are the whole glass's. A nearly gapless cell's index can be a fifth from the others'. In plain r²SCAN this cell's gap is 0.54 eV at Γ, but 0.42 eV on the spectrum's mesh, so a gap at Γ overstates its band gap.", "check_against_measurements": {"summary": "Against measurements on chalcogenide films and glasses, this method's mean error, and its root-mean-square error in a change, were: density 3% low and 4% (32 cases, and 1 with no value); Young's modulus 14% low and 20% (32 cases); index 7% high and 11% (18 cases); dielectric constant κ 4% high and 24% (8 cases, and 2 with no value); Tauc gap 22% low and 29% (27 cases). Over amorphous materials of all sorts, they were 1% high and 2% for 50 bond lengths, and 1% high and 13% for 53 coordination numbers. Between like materials the Tauc gap did no better than predicting no change. There were too few cases to judge dielectric constant κ. No formation energy or thermal conductivity was compared. The check didn't have the cap on the spectrum, or our DFT code's relaxation, spectra and levels, so the errors with those are untested.", "properties": {"density": {"bar": "met", "least_change_taken_as_resolved": "10%"}, "Young's modulus": {"bar": "missed, with an error in a change of 20%, against a bar of 13% and 44% for predicting no change", "least_change_taken_as_resolved": "22%"}, "refractive index": {"bar": "missed, with an error in a change of 11%, against a bar of 3.5% and 22% for predicting no change", "least_change_taken_as_resolved": "13%"}, "mean bond length": {"bar": "missed, with an error in a change of 2.7% among films, against a bar of 2% and 22% for predicting no change", "least_change_taken_as_resolved": "4%"}, "mean coordination number": {"bar": "missed, with an error in a change of 13% (15% among films), against a bar of 10% and 69% for predicting no change", "least_change_taken_as_resolved": "17%"}}, "failed": {"Tauc gap, between like materials": "an error in a change of 29%, against a bar of 9% and 24% for predicting no change"}}, "atoms_in_the_cell": {"Ge": 28, "Se": 35, "Te": 37}, "density_g_per_cm3": 4.797, "youngs_modulus_gpa": null, "mean_coordination": 2.58, "mean_bond_length_angstrom": 2.513, "formation_energy_ev_per_atom": -0.071, "static_dielectric_constant": null, "refractive_index": 3.166, "tauc_gap_ev": 0.996, "bulk_modulus_gpa": null, "shear_modulus_gpa": null, "electronic_dielectric_constant": null, "hse06_gap_between_levels_at_gamma_ev": 0.839, "failures": [], "structure_from_the_learned_potential": {"cubic_cell_side_angstrom": 14.832, "positions_angstrom": {"Ge": [[1.542, 9.518, 7.828], [10.589, 8.249, 7.921], [14.653, 10.241, 5.361], [4.212, 3.52, 5.93], [4.891, 9.364, 2.318], [11.0, 0.602, 10.828], [6.602, 6.768, 4.163], [6.312, 4.342, 4.841], [3.968, 14.499, 6.37], [7.691, 10.283, 5.321], [8.006, 1.819, 12.447], [8.378, 5.628, 13.473], [1.599, 11.376, 2.014], [1.144, 5.448, 2.287], [11.947, 7.342, 6.062], [13.927, 6.916, 9.136], [3.278, 10.847, 10.597], [9.474, 4.861, 6.824], [6.09, 10.397, 12.593], [12.938, 14.605, 2.97], [13.053, 3.293, 2.487], [1.689, 13.924, 9.142], [14.689, 13.626, 14.642], [4.838, 0.845, 8.332], [13.164, 6.996, 1.056], [7.474, 13.378, 7.101], [10.233, 4.015, 10.834], [9.41, 13.235, 3.461]], "Se": [[11.653, 12.606, 2.806], [9.121, 14.606, 12.015], [5.189, 12.127, 11.225], [0.28, 14.598, 1.933], [4.609, 3.209, 8.262], [0.606, 3.162, 2.709], [3.177, 13.134, 1.808], [1.626, 8.722, 5.596], [7.131, 0.401, 8.581], [3.734, 10.225, 8.35], [10.208, 6.108, 11.982], [0.313, 12.068, 3.957], [4.348, 9.839, 14.094], [1.229, 12.061, 10.601], [1.202, 7.94, 9.544], [3.144, 5.839, 3.502], [1.995, 13.318, 6.853], [11.854, 1.416, 1.598], [3.566, 0.138, 10.191], [14.263, 4.987, 10.477], [0.194, 11.282, 0.054], [13.793, 6.136, 6.895], [12.148, 4.824, 0.872], [14.347, 6.964, 3.117], [11.756, 2.55, 11.954], [14.502, 10.978, 7.628], [12.071, 8.249, 9.815], [14.62, 7.632, 14.143], [8.443, 11.096, 3.054], [7.937, 3.2, 6.203], [9.437, 13.967, 5.774], [10.694, 1.133, 8.483], [8.019, 3.211, 10.512], [5.574, 12.817, 5.784], [2.444, 9.206, 2.182]], "Te": [[8.616, 7.161, 0.781], [5.694, 0.77, 12.825], [6.051, 6.264, 12.354], [1.523, 5.749, 14.542], [1.56, 14.663, 12.988], [8.336, 11.623, 8.887], [11.405, 3.627, 8.348], [14.41, 0.598, 9.268], [12.528, 13.355, 11.256], [4.594, 3.275, 13.041], [8.705, 3.24, 14.497], [6.211, 0.562, 3.011], [8.165, 11.285, 13.829], [5.985, 6.446, 1.603], [10.302, 10.736, 7.118], [2.979, 2.888, 0.418], [0.773, 2.347, 13.649], [5.144, 8.75, 5.012], [0.639, 2.395, 7.459], [13.463, 0.383, 5.394], [1.632, 4.173, 9.326], [11.433, 8.96, 1.051], [8.539, 14.819, 1.608], [9.725, 9.628, 12.191], [6.748, 8.483, 10.904], [5.498, 11.997, 1.979], [6.355, 3.379, 2.443], [8.444, 6.797, 8.244], [2.83, 8.867, 12.271], [12.299, 9.404, 4.548], [12.295, 14.345, 13.887], [8.84, 8.108, 4.213], [10.765, 5.513, 4.583], [2.407, 5.373, 5.968], [12.312, 3.055, 5.043], [12.087, 10.197, 13.506], [3.41, 1.416, 4.536]]}}, "structure_relaxed_by_dft": {"cubic_cell_side_angstrom": 14.881, "positions_angstrom": {"Ge": [[1.566, 9.491, 7.791], [10.688, 8.195, 8.008], [14.752, 10.24, 5.31], [4.319, 3.551, 5.99], [5.183, 9.655, 2.274], [11.017, 0.668, 10.915], [6.781, 6.903, 4.178], [6.398, 4.41, 4.866], [3.923, 14.498, 6.354], [7.805, 10.397, 5.201], [7.985, 1.864, 12.445], [8.334, 5.68, 13.459], [1.719, 11.472, 2.01], [1.174, 5.513, 2.461], [11.986, 7.382, 6.083], [14.058, 6.823, 9.051], [3.249, 10.894, 10.563], [9.418, 4.784, 6.889], [6.057, 10.375, 12.578], [12.966, 14.756, 2.789], [13.035, 3.395, 2.654], [1.617, 13.91, 9.102], [14.683, 13.53, 14.654], [4.819, 0.725, 8.325], [13.252, 7.092, 1.137], [7.42, 13.169, 7.079], [10.265, 4.052, 10.879], [9.522, 13.408, 3.566]], "Se": [[11.676, 12.756, 2.692], [9.081, 14.695, 11.984], [5.182, 12.126, 11.191], [0.28, 14.565, 1.868], [4.695, 3.101, 8.313], [0.516, 3.307, 3.076], [3.195, 13.337, 1.94], [1.669, 8.715, 5.56], [7.048, 0.07, 8.659], [3.729, 10.293, 8.322], [10.202, 6.161, 11.989], [0.268, 12.076, 3.889], [4.274, 9.856, 14.044], [1.182, 12.069, 10.602], [1.294, 7.838, 9.451], [3.197, 5.91, 3.651], [1.924, 13.335, 6.809], [12.163, 1.596, 1.359], [3.448, 0.123, 10.154], [14.369, 4.919, 10.433], [0.351, 11.242, 0.038], [13.849, 6.117, 6.79], [12.05, 5.016, 1.19], [14.503, 7.162, 3.154], [11.744, 2.589, 12.074], [14.525, 10.882, 7.603], [12.198, 8.049, 9.869], [14.704, 7.511, 14.216], [8.493, 11.365, 2.946], [7.965, 3.07, 6.158], [9.477, 13.829, 5.962], [10.623, 1.228, 8.564], [8.069, 3.236, 10.502], [5.513, 12.834, 5.672], [2.741, 9.389, 2.22]], "Te": [[8.591, 7.268, 0.661], [5.601, 0.937, 12.654], [6.009, 6.215, 12.307], [1.524, 5.63, 14.756], [1.345, 14.738, 12.957], [8.264, 11.494, 8.983], [11.454, 3.643, 8.421], [14.379, 0.529, 9.157], [12.503, 13.422, 11.258], [4.54, 3.384, 13.279], [8.647, 3.303, 14.481], [6.444, 0.828, 3.671], [8.159, 11.269, 13.779], [6.081, 6.449, 1.625], [10.401, 10.73, 7.415], [3.009, 2.746, 0.605], [0.768, 2.349, 13.884], [5.388, 8.923, 5.085], [0.601, 2.353, 7.415], [13.404, 0.467, 5.238], [1.665, 4.003, 9.35], [11.651, 9.145, 1.032], [8.891, 0.672, 2.354], [9.669, 9.43, 12.249], [6.726, 8.46, 10.889], [5.515, 12.277, 1.705], [6.331, 3.405, 2.478], [8.479, 6.815, 8.215], [2.842, 8.86, 12.163], [12.345, 9.5, 4.615], [12.145, 13.795, 13.974], [8.943, 8.378, 3.847], [10.619, 5.607, 4.712], [2.52, 5.414, 6.118], [11.96, 2.906, 5.033], [12.171, 9.905, 13.341], [3.391, 1.488, 4.622]]}}, "structure_as_vasp_had_left_it": {"cubic_cell_side_angstrom": 14.889, "positions_angstrom": {"Ge": [[1.555, 9.504, 7.804], [10.7, 8.241, 7.982], [14.752, 10.267, 5.325], [4.324, 3.563, 5.995], [5.074, 9.528, 2.302], [11.029, 0.656, 10.881], [6.788, 6.837, 4.162], [6.418, 4.379, 4.873], [3.926, 14.506, 6.386], [7.75, 10.318, 5.269], [8.026, 1.859, 12.476], [8.394, 5.685, 13.482], [1.668, 11.478, 2.012], [1.161, 5.502, 2.429], [12.008, 7.39, 6.08], [14.039, 6.857, 9.077], [3.247, 10.889, 10.58], [9.45, 4.823, 6.891], [6.039, 10.402, 12.627], [12.953, 14.723, 2.88], [13.069, 3.366, 2.623], [1.624, 13.934, 9.152], [14.736, 13.632, 14.681], [4.815, 0.754, 8.346], [13.242, 7.074, 1.105], [7.433, 13.248, 7.058], [10.289, 4.05, 10.884], [9.471, 13.338, 3.505]], "Se": [[11.688, 12.707, 2.798], [9.115, 14.689, 11.997], [5.172, 12.135, 11.21], [0.26, 14.638, 1.915], [4.683, 3.136, 8.33], [0.552, 3.265, 2.994], [3.212, 13.29, 1.923], [1.649, 8.725, 5.569], [7.061, 0.126, 8.654], [3.726, 10.29, 8.334], [10.243, 6.166, 11.979], [0.274, 12.117, 3.924], [4.234, 9.897, 14.081], [1.185, 12.077, 10.63], [1.265, 7.867, 9.478], [3.189, 5.91, 3.612], [1.92, 13.358, 6.854], [11.982, 1.532, 1.527], [3.47, 0.14, 10.191], [14.356, 4.945, 10.454], [0.254, 11.309, 0.053], [13.855, 6.12, 6.82], [12.127, 4.94, 1.071], [14.461, 7.109, 3.152], [11.766, 2.571, 12.064], [14.526, 10.909, 7.618], [12.189, 8.131, 9.863], [14.719, 7.575, 14.232], [8.498, 11.231, 3.013], [7.978, 3.108, 6.247], [9.417, 13.962, 5.842], [10.634, 1.238, 8.537], [8.083, 3.236, 10.531], [5.496, 12.811, 5.729], [2.622, 9.36, 2.23]], "Te": [[8.643, 7.288, 0.676], [5.647, 0.917, 12.711], [6.055, 6.226, 12.332], [1.528, 5.677, 14.732], [1.503, 14.743, 13.029], [8.354, 11.613, 8.952], [11.476, 3.654, 8.407], [14.404, 0.559, 9.214], [12.554, 13.429, 11.252], [4.592, 3.39, 13.272], [8.702, 3.298, 14.517], [6.348, 0.674, 3.435], [8.133, 11.319, 13.829], [6.135, 6.39, 1.598], [10.431, 10.772, 7.325], [3.037, 2.811, 0.598], [0.82, 2.358, 13.858], [5.343, 8.802, 5.111], [0.648, 2.364, 7.449], [13.47, 0.476, 5.306], [1.667, 4.059, 9.374], [11.622, 9.124, 1.056], [8.6, 0.187, 1.851], [9.682, 9.526, 12.276], [6.754, 8.496, 10.942], [5.486, 12.137, 1.663], [6.373, 3.345, 2.491], [8.481, 6.859, 8.195], [2.842, 8.854, 12.179], [12.355, 9.508, 4.61], [12.279, 14.178, 13.925], [8.946, 8.339, 3.898], [10.663, 5.598, 4.696], [2.523, 5.43, 6.086], [12.054, 2.938, 5.058], [12.133, 10.109, 13.44], [3.447, 1.473, 4.619]]}}, "notes_on_the_results": {"why_null": "Values of youngs_modulus_gpa, bulk_modulus_gpa, shear_modulus_gpa, electronic_dielectric_constant and static_dielectric_constant that aren't known to be sound are left out."}, "run_times": ["melt and quench on a learned NEP in LAMMPS, and an anneal on PET-MAD-S 1.6, 6 runs (100 atoms): 831 to 1,000 s each on 4 vCPUs (AMD EPYC).", "r²SCAN+rVV10 relaxation in our DFT code, 6 runs (100 atoms): 193 to 620 s each on 8 vCPUs (Intel Xeon).", "r²SCAN optical spectrum and HSE06 levels in our DFT code, 6 runs (100 atoms): 179 to 312 s each on 16 vCPUs (Intel Xeon)."]}